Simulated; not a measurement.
{"formula": "CsSnSe3", "space_group": "P-1", "property": "point defect", "of": {"defect": "interstitial H"}, "method": {"name": "DD-RSH-CAM supercell at one k-point, with the atoms held where r²SCAN+rVV10 left them after a search in PBEsol, and corrected for its size", "program": "VASP 6.6.1, with our DFT code for the band gap and the permittivities, and pydefect 0.10.1 for the correction", "known_error": "Hydrogen's levels were 0.13 eV from measured ones on average in eight semiconductors."}, "notes": ["Charges from +1 to −1 were calculated, in a supercell of 50 atoms whose images lie 12.0 Å apart. There, at one mean-value k-point, away from Γ, VASP relaxed twelve defect structures with PBEsol, and then, with r²SCAN+rVV10, the best at each charge that the defect held. A relaxation stops, often at its first step in the second functional, once it is predicted to gain under 4 meV more in the first or 8 meV in the second, and that gain is counted. One that runs out of steps may have up to 50 meV left. The size correction (after Kumagai and Oba) uses a static permittivity of 6.0 to 12.9 by axis.", "VASP then ran DD-RSH-CAM on three of the defect's structures and on the perfect cell, with the atoms held. Those are the states that were stable in r²SCAN or might become so, and the hybrid hasn't tested any other charge. The valence-band top is the perfect cell's highest level, moved by r²SCAN's step from its k-point to the true top, and the gap of 2.4 eV is DD-RSH-CAM's by our DFT code. These values leave out spin–orbit coupling, which hardly changes the ground state's gap. DD-RSH-CAM's share of exact exchange falls from 100% at short range to 17% at long range, which is the inverse of the crystal's electronic permittivity, and is half way between at 0.4 Å.", "Only its likeliest places were calculated, so a lower one may have been missed. Only the nearest neighbours are listed, so longer bonds may be left out.", "The remaining notes are on the crystal's structure and ground state.", "The gap in r²SCAN+rVV10 is typically 20 to 30% too narrow, by our tests."], "values": {"host_band_gap_eV": 2.44, "stable_charges": [1, -1], "further_charges_may_be_stable": true, "transition_levels": [{"charges": "+1/-1", "above_valence_band_eV": 2.11, "below_conduction_band_eV": 0.34}]}, "structure": {"cell": {"a": 7.13, "b": 7.112, "c": 8.08, "alpha": 93.55, "beta": 115.83, "gamma": 109.27}, "sites": [["Cs", "2i", 0.231, 0.1892, 0.3693], ["Sn", "2i", 0.2236, 0.5143, 0.9271], ["Se", "2i", 0.1851, 0.6228, 0.6148], ["Se", "2i", 0.228, 0.6986, 0.2115], ["Se", "2i", 0.3358, 0.2091, 0.9476]], "relaxed_in": "r²SCAN+rVV10", "starting_structure": "a calculated one from the Materials Project"}, "ground_state": {"method": "r²SCAN+rVV10", "program": "our DFT code", "energy_above_hull_meV_per_atom": 0, "magnetic_order": "none"}, "notes_on_the_results": {"notes": ["As the Fermi level rises through the gap, the defect's charge goes from +1 to −1. (+1/−1) lies 2.11 eV above the valence-band top and 0.34 eV below the conduction-band bottom. It takes more than one electron at once, but there the charge 0 lies 0.03 eV higher, so near that a negative U isn't shown.", "Counting from the valence-band top, the study from r²SCAN+rVV10's energies, in HSE06's gap of 1.9 eV, has (+1/0) shallow, about 0.085 eV from the conduction-band bottom by a hydrogen-like model.", "At a charge of +1, it has 1 Se at 1.53 Å. At a charge of −1, it has 1 Se at 1.47 Å."]}, "run_times": {"this_property": ["Our DFT code, r²SCAN DFPT permittivity and Born charges with their ground state (10 atoms, 48 k-points, further k-points of its own for the field's response): 87 s on 16 vCPUs (AMD EPYC).", "Our DFT code, RPA@r²SCAN dielectric matrix at one q-point with its ground state (10 atoms, 2 k-points, 1,409 empty bands, 150 eV screening cutoff): 53 s on 16 vCPUs (Intel Xeon).", "Our DFT code, DD-RSH-CAM single point (10 atoms, 48 k-points): 1.9 min on 32 vCPUs (Intel Xeon).", "Our DFT code, DD-RSH-CAM's screened stand-in single point with band energies (10 atoms, 48 k-points, bands at 1 k-point): 2.0 min on 32 vCPUs (Intel Xeon).", "Our DFT code, r²SCAN single point, 2 runs (10 atoms): 12 s (36 k-points) and 38 s (144 k-points) on 4 vCPUs (Intel Xeon 6975P-C).", "Our DFT code, r²SCAN single point with band energies, 4 runs (10 atoms): from 12 s (36 k-points, bands at 15 k-points) to 54 s (36 k-points, bands at 146 k-points) on 4 vCPUs (Intel Xeon), summing to 2.1 min.", "Our DFT code, HSE06 single point with band energies (10 atoms, 48 k-points, bands at 1 k-point): 1.9 min on 32 vCPUs (AMD EPYC).", "Our DFT code, r²SCAN DFPT Γ-point phonons, permittivity and Born charges with their ground state (10 atoms, 48 k-points, further k-points of its own for the field's response): 4.0 min on 4 vCPUs (AMD EPYC 9R45).", "pydefect, finite-size charge corrections, 14 runs: 2 to 3 s each on 4 vCPUs (AMD EPYC), summing to 32 s.", "Its runs, timed or not, include those on the perfect crystal, and the semilocal search for the defect's structures."]}}